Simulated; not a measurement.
{"formula": "C24H38N8O8", "space_group": "P-1", "property": "effective masses", "method": {"name": "r²SCAN+rVV10 without spin–orbit coupling or phonons, as the bare bands' conductivity masses, averaged over each edge's carriers at 300 K", "program": "The DFT code and BoltzTraP2 26.3.1"}, "notes": ["A carrier's mass is the harmonic mean over directions.", "The distance to the next band is the least at one k-point, among the states within 0.1 eV of the edge.", "A density-of-states mass gives the effective density of states at 300 K, and can lie under the conductivity mass where a band isn't parabolic.", "Values are capped at 50 mₑ. A heavier mass is only rough, and the interpolation's noise can make it far too light.", "Coordinates of k are in the reciprocal axes of the conventional cell.", "The remaining notes are on the crystal's structure and ground state.", "In a crystal of molecules, the gap in r²SCAN+rVV10 was typically 35 to 45% narrower than by G₀W₀ in our tests."], "structure": {"cell": {"a": 6.511, "b": 10.275, "c": 11.253, "alpha": 70.76, "beta": 77.26, "gamma": 77.07}, "sites": [["C", "2i", 0.0087, 0.0614, 0.3684], ["C", "2i", 0.016, 0.1323, 0.2278], ["C", "2i", 0.1758, 0.9871, 0.5567], ["C", "2i", 0.1844, 0.0479, 0.4263], ["C", "2i", 0.1719, 0.8247, 0.1557], ["C", "2i", 0.2066, 0.6808, 0.1468], ["C", "2i", 0.2414, 0.6508, 0.5351], ["C", "2i", 0.2594, 0.5966, 0.6615], ["C", "2i", 0.2354, 0.5039, 0.0701], ["C", "2i", 0.2558, 0.4509, 0.1956], ["C", "2i", 0.2604, 0.4276, 0.5813], ["C", "2i", 0.2623, 0.2857, 0.575], ["H", "2i", 0.001, 0.8656, 0.1699], ["H", "2i", 0.0999, 0.2645, 0.5902], ["H", "2i", 0.1792, 0.7209, 0.9547], ["H", "2i", 0.2303, 0.7584, 0.4771], ["H", "2i", 0.2476, 0.8929, 0.0682], ["H", "2i", 0.2664, 0.6451, 0.7317], ["H", "2i", 0.2541, 0.2137, 0.9983], ["H", "2i", 0.2422, 0.4521, 0], ["H", "2i", 0.2417, 0.5559, 0.3388], ["H", "2i", 0.2406, 0.8261, 0.2351], ["H", "2i", 0.2832, 0.3802, 0.7759], ["H", "2i", 0.2786, 0.3443, 0.2547], ["H", "2i", 0.3117, 0.9766, 0.602], ["H", "2i", 0.3271, 0.0857, 0.3676], ["H", "2i", 0.3546, 0.1491, 0.8858], ["H", "2i", 0.3479, 0.2056, 0.6465], ["H", "2i", 0.3267, 0.9501, 0.8195], ["H", "2i", 0.3391, 0.277, 0.481], ["H", "2i", 0.4369, 0.0552, 0.1703], ["O", "2i", 0.1561, 0.8415, 0.8167], ["O", "2i", 0.1906, 0.1648, 0.1627], ["O", "2i", 0.3136, 0.2375, 0.9072], ["O", "2i", 0.4244, 1.0061, 0.826], ["N", "2i", 0.2054, 0.647, 0.0421], ["N", "2i", 0.2425, 0.5449, 0.4859], ["N", "2i", 0.238, 0.5625, 0.2411], ["N", "2i", 0.2713, 0.455, 0.6889]], "relaxed_in": "r²SCAN+rVV10", "starting_structure": "a measured one from the Crystallography Open Database"}, "values": {"electron_mass_mₑ": 15, "electron_masses_by_direction_mₑ": {"at 2° from a": 5.3, "at 11° from b": "over 50", "normal to the ab plane": "over 50"}, "electron_density_of_states_mass_mₑ": 9.2, "effective_density_of_conduction_states_at_300_K_per_cm3": 7e+20, "conduction_bottom_at": "zone-boundary point k = (0, 0, 0.5)", "distance_to_the_next_conduction_band_eV": 1.02, "hole_mass_mₑ": 13, "hole_masses_by_direction_mₑ": {"at 9° from the normal to the bc plane": 6.8, "at 4° from b": 13, "normal to the ab plane": "over 50"}, "hole_density_of_states_mass_mₑ": 8.2, "effective_density_of_valence_states_at_300_K_per_cm3": 5.9e+20, "valence_top_at": "zone-boundary point k = (0.5, 0.5, 0.5)", "distance_to_the_next_valence_band_eV": 0.1}, "ground_state": {"method": "r²SCAN+rVV10", "program": "dft", "energy_above_hull_meV_per_atom": 127, "magnetic_order": "none"}, "notes_on_the_results": {"notes": ["Electrons, whose edge lies at the zone-boundary point k = (0, 0, 0.5): 5.34 mₑ at 2° from a, 70 at 11° from b and 1600 normal to the ab plane, with a harmonic mean of 14.8. Their density-of-states mass, with all bands and valleys, is 9.19 mₑ. At the edge's own wavevector, the next band lies 1.23 eV higher. Among the states within 0.1 eV of the edge, that vertical distance falls to about 1.02 eV.", "Holes, whose edge lies at the zone-boundary point k = (0.5, 0.5, 0.5): 6.82 mₑ at 9° from the normal to the bc plane, 13.4 at 4° from b and 260 normal to the ab plane, with a harmonic mean of 13.3. Their density-of-states mass, with all bands and valleys, is 8.20 mₑ. At the edge's own wavevector, the next band lies 0.39 eV lower. Among the states within 0.1 eV of the edge, that vertical distance falls to about 0.10 eV.", "The remaining notes are on the crystal's structure and ground state.", "Its volume ends 8% smaller than in the measured structure from which it began. The calculation leaves out thermal and zero-point expansion."], "on_the_method": {"known_error": "We have no test on crystals of molecules or on bands as narrow as its electrons' and holes', whose masses depend strongly on the functional, and whose real carriers often hop as small polarons."}}, "run_times": {"this_property": ["r²SCAN+rVV10 single point with band energies, 5 runs (78 atoms, 18 k-points): from 18 s (bands at 42 k-points) to 72 s (bands at 320 k-points) on 16 vCPUs (AMD EPYC), summing to 3.9 min.", "BoltzTraP2, band interpolation and Boltzmann transport (78 atoms, 3 bands, 237 irreducible k-points): 3 s on 4 vCPUs (AMD EPYC).", "Together these used 63 vCPU-minutes."]}}